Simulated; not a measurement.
{"formula": "Sc6RuSn2", "space_group": "P-62m", "property": "a calculation that gave no result", "of": {"calculation": "magnetocrystalline anisotropy", "settings": {"functional": "r2SCAN", "self-consistent": false}}, "method": {"name": "magnetocrystalline anisotropy, for the crystal as relaxed in r²SCAN", "program": "dft"}, "caution": "The crystal's structure or ground state is in some doubt; see the notes after the results.", "structure": {"cell": {"a": 7.662, "c": 3.987}, "sites": [["Sc", "3f", 0.3982, 0, 0], ["Sc", "3g", 0.7622, 0, 0.5], ["Ru", "1a", 0, 0, 0], ["Sn", "2d", "1/3", "2/3", 0.5]], "relaxed_in": "r²SCAN", "starting_structure": "a calculated one from the Alexandria database"}, "ground_state": {"method": "r²SCAN", "program": "dft", "energy_above_hull_meV_per_atom": 32, "magnetic_order": "ferromagnetic"}, "notes_on_the_results": {"notes": ["The anisotropy is not settled, since the spins' response to spin–orbit coupling could not be solved.", "The remaining notes are on the crystal's structure and ground state.", "DFT often gives a metal weak moments that the real one lacks, so this one's may not be real."]}, "run_times": {"this_calculation": ["r²SCAN single point with force-theorem magnetic anisotropy, stopped by an error (9 atoms, 250 k-points, spin-polarised): 43 s on 16 vCPUs (AMD EPYC)."]}}